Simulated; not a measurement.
{"formula": "TmY2N3", "space_group": "P-3m1", "property": "relaxed structure and formation energy", "method": {"name": "r²SCAN", "program": "our DFT code", "known_error": "On compounds of trivalent lanthanides with 4f in the core in our tests, it missed measured volumes by 1.5% and five formation enthalpies by 0.1 eV per atom on average. Its competing phases and elements may have used any of our builds. Put on one zero, their energies agreed within 0.13 meV per atom in nine of ten, but about one magnetic run in fifty ended in another state."}, "notes": ["A learned potential took the relaxation's first steps, and DFT finished it. No distortion of lower symmetry was looked for, except any that an order of spins or orbitals brings, so the crystal may be unstable against one.", "The hull is built from a list of measured and predicted phases of these elements, in the same method. Most of those were relaxed by a learned potential and then loosely by DFT, which in a few left the potential's cell as it was.", "A label such as N1 counts that element's sites, in the structure's order.", "Our list of phases has no other structure of this formula, so none was compared.", "Tm is calculated as trivalent, with its 4f electrons held in the core, so their moment and levels are left out. Its PAW file is pslibrary's, regenerated with an added f projector that was set by agreement with VASP.", "Holding 4f in the core leaves false steps in formation energy from one lanthanide to the next. The energy above the hull mostly cancels these steps. A frozen 4f shell overstates the lanthanides' contraction. In our r²SCAN tests against measured cells, insulators' volumes were typically 2% too large with Pr or Nd and 1 to 2% too small with Dy to Tm, against 0.5% too large with Y, La or Lu. Tm's empty 4f level may really lie below the conduction band, and narrow the gap."], "caution": "Some of these results are doubtful; see the notes after them.", "structure": {"cell": {"a": 3.435, "c": 8.415}, "sites": [["Tm", "1a", 0, 0, 0], ["Y", "2d", "1/3", "2/3", 0.3314], ["N", "1b", 0, 0, 0.5], ["N", "2d", "1/3", "2/3", 0.8375]], "relaxed_in": "r²SCAN", "before_relaxation": {"source": "a calculated one from the Open Quantum Materials Database", "space_group": "P-3m1", "cell": {"a": 3.441, "c": 8.424}, "sites": [["Tm", "1a", 0, 0, 0], ["Y", "2d", "1/3", "2/3", 0.3317], ["N", "1b", 0, 0, 0.5], ["N", "2d", "1/3", "2/3", 0.8378]]}}, "values": {"formation_energy_eV_per_atom": -2.013, "energy_above_hull_meV_per_atom": 5, "band_gap_eV": 0.55, "gap_is_direct": false, "least_direct_gap_eV": 0.99, "density_g_per_cm3": 7.51, "volume_Å3_per_atom": 14.33, "magnetic_order_without_4f_moments": "none", "dimensions_of_bonding": 3, "is_polar": false, "nearest_neighbours_Å": {"Tm–N": 2.41, "Y–N": 2.44}, "neighbours": {"Tm": "6 N at 2.41 Å, 6 Y at 3.42 Å and 6 Tm at 3.43 Å [TmN₆ octahedron]", "Y": "6 N at 2.44 Å, 3 Tm at 3.42 Å and 9 Y (6 at 3.43 and 3 at 3.46 Å) [YN₆ octahedron]", "N1": "6 Y at 2.44 Å", "N2": "3 Tm at 2.41 Å and 3 Y at 2.44 Å"}, "lowest_mixture_of_other_formulas": [{"formula": "YN", "space_group": "Fm-3m", "share_of_atoms": 0.667, "formation_energy_eV_per_atom": -1.959, "structure_is_from": "the Materials Project"}, {"formula": "TmN", "space_group": "Fm-3m", "share_of_atoms": 0.333, "formation_energy_eV_per_atom": -2.136, "structure_is_from": "the Materials Project"}], "energy_above_that_mixture_meV_per_atom": 5}, "notes_on_the_results": {"notes": ["With a gap as narrow as this crystal's, r²SCAN can put the wrong valley lowest, as it does in Ge.", "Through its 6 N, Tm shares edges with 6 Tm and 6 Y, and corners with 6 Y. Through its 6 N, Y shares edges with 3 Tm and 9 Y, and corners with 3 Tm and 3 Y (Y–N–Y 180°).", "The formation energy is relative to hcp Tm (taken without spin, though weak 5d moments would lower that metal by about 25 meV per atom in r²SCAN with 4f frozen), hcp Y (ferromagnetic in r²SCAN, unlike the real metal; the moments lower that metal by about 40 meV per Y atom) and N₂ molecules.", "No moments survive from a start with parallel spins.", "The band gap is indirect, from Γ to M. The least direct gap lies at M.", "At its size, the gap in r²SCAN is typically 20 to 40% too narrow, by our tests, and can be under half the real one."]}, "run_times": {"relaxation_and_ground_state": ["The learned potential PET-OMat, first guess at the structure, which DFT may not use (6 atoms): 9 s on 4 vCPUs (AMD EPYC).", "Our DFT code, r²SCAN single point, 3 runs (6 atoms): from 8 s (144 k-points, spin-polarised) to 9 s (576 k-points) on 4 vCPUs (Intel Xeon), summing to 25 s.", "Our DFT code, r²SCAN relaxation (6 atoms, 243 k-points, 7 steps): 14 s on 4 vCPUs (Intel Xeon).", "Our DFT code, r²SCAN single point with band energies, 2 runs (6 atoms, 243 k-points): 6 s (bands at 22 k-points) and 9 s (bands at 193 k-points) on 4 vCPUs (Intel Xeon).", "Together these used 4.2 vCPU-minutes."]}}